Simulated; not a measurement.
{"fragment": "SiH3SiH2SiH2", "formula": "Si3H7", "covered_by": "CH2CHCH2*, 6 in the cell, or 3.8 a nm²", "face": "PtSi(011)", "about": "Part of a network of reactions for the thermal atomic layer deposition of PtSi on itself. The slab was cut from the crystal at rev-vdW-DF2's lattice (a = 5.657, b = 3.626, c = 5.967 Å), and is 8.2 Å thick, with its lowest 50% of atoms held and Si outermost. In rev-vdW-DF2 it had the lowest surface energy of 37 endings of 9 low-index faces that aren't polar, each in its smallest cell, at chemical potentials midway between those of the film's equilibria with its two neighbouring solids. In rev-vdW-DF2's tests of this slab with Cl, CO and an adatom, a finer k-mesh than the energies' moved an energy of adsorption by up to 0.02 eV (1.4%), and more held layers by 0.11 eV (9.7%), where the percentages are of those energies' mean size.", "method": "Plane-wave PAW DFT in our DFT code. rev-vdW-DF2 made the structures and vibrations, from starts that learned potentials proposed, and r²SCAN+rVV10, optB88-vdW and RPBE are single points on those structures. optB88-vdW is close kin to rev-vdW-DF2, so their agreement shows little. RPBE has no dispersion, so it binds large fragments too weakly, to the slab and to each other. A star marks what is adsorbed. Energies are electronic, with no zero-point energy unless they say so. PET-MAD ran with D3 dispersion. The slab is Pt48Si48, with its lowest 48 atoms held, in a cell of 1.58 nm² by 27.5 Å, with a dipole correction. Its k-mesh is 2×2 shifted for structures and 2×2 shifted for energies, which are extrapolated from a Gaussian smearing of 0.2 eV. Each energy had a search for lower electronic states. rev-vdW-DF2's also tested for a magnet, and the other methods have spin only where it found one. In a bond or a structure the slab's atoms are marked (s) and the layer's (l), and z is from the slab's highest atom under the layer alone. Atoms count as bonded within 1.22 times the sum of their covalent radii plus 0.1 Å, and hollows of different stacking aren't told apart. Wavenumbers are with the slab held still, so by the reduced mass the stretch of a bond to one of its atoms is too low, by up to about half where that atom is much the lighter. The layer is held still too, so the stretch of a heavy atom's bond to one of its light atoms can be several times too low. The layer's copies are spectators, and whatever the equation names is added to them. Every structure has that same count, which stay whole on the slab but are arranged anew, and its energy is taken against the layer alone, as its own search arranged it, which needn't be the lowest way. What is added can squeeze the spectators into the rest of a small cell, which can cost more than on a wide face at this coverage. Only a metal atom that is added, bare or in a complex, may bond to spectators, and not if one of its ligands is their like. Any other bond to one counts as another species, and so as another step. Whether such a layer would form, or last at a process's temperature, isn't tested here.", "the_layer_alone_in_rev-vdW-DF2": {"copies_by_their_bonds": {"C to 1 Si": 4, "C to 1 Pt; C to 1 Si (×2)": 2}}, "known_errors": ["Against 9 binding energies of H, O and small molecules on Ru, Rh and Ir, derived from measurements, the mean absolute error was 0.33 eV (29% of the mean size) in rev-vdW-DF2, 0.49 (43%) in r²SCAN+rVV10, 0.33 (29%) in optB88-vdW and 0.29 (25%) in RPBE. In rev-vdW-DF2, all of them were too strong. RPBE's error is mostly that of NH₃ and two alkanes, which it binds too weakly or not at all. In rev-vdW-DF2, 7 differences between them of over 0.2 eV (0.61 on average) were 25% off, and 100% had the right sign. So rev-vdW-DF2 missed our pass mark (0.2 eV and 25%, with differences under 50% off and 85% right in sign). Trends between faces are barely tested. No measured case had a halogen, a precursor or a large ligand, or was on Mo or a compound.", "That check is of clean faces. Among spectators only two values were checked, water's binding among O on Ru and CO's barrier to burning among O on Rh (with 0.44 of a layer, against the measured 0.5), and the mean absolute error was 0.18 eV (20% of the mean size) in rev-vdW-DF2, 0.33 (37%) in r²SCAN+rVV10, 0.18 (21%) in optB88-vdW and 0.27 (30%) in RPBE. These are too few for a pass.", "A lower arrangement may exist. A fragment that is no step's reactant has seldom had such a start.", "Of 161 random states and tops on covered faces, a search twice as long from another seed found one lower by over 0.1 eV for 29 (18%), by 1.12 eV at most, and only a higher one for 25. It found one for 1 of the 2 that had none.", "In 14 random cases with no spin in the narrower cells, VASP's r²SCAN+rVV10 gave the saddles' heights over their two ends within 0.008 eV of this program's on average (1.0% of their mean size), and 0.04 eV at worst."], "search": "The learned potential PET-MAD relaxed 64 starts, and then 32 changes to the lowest. Some were set aside, as it bonded to a spectator (4 starts). Another learned potential relaxed the lowest again. DFT relaxed 5 of the proposed structures.", "reaction": "3 SiH4(g) → SiH3SiH2SiH2* + 2.5 H2(g)", "its_energy_eV": {"covered": {"rev-vdW-DF2": -0.57, "r²SCAN+rVV10": -0.57, "optB88-vdW": -0.79, "RPBE": 0.51, "range": "1.30 eV, 213% of their mean size (0.22 eV without RPBE)", "signs": "differ, but only by RPBE's"}, "clean": {"rev-vdW-DF2": -1.06, "r²SCAN+rVV10": -1.19, "optB88-vdW": -1.08, "RPBE": -0.27}}, "rise_from_the_clean_face_eV": {"rev-vdW-DF2": 0.49, "r²SCAN+rVV10": 0.62, "optB88-vdW": 0.29, "RPBE": 0.77, "range": "0.48 eV, 88% of their mean size (0.33 eV without RPBE)", "signs": "agree"}, "in_rev-vdW-DF2": {"bonded": "Si to 1 Si", "bonded_on_the_clean_face": "Si to 1 Si", "bonds_to_the_slab_Å": {"Si1–Si(s)": [2.37]}, "own_bonds_Å": {"Si1–H2": 1.5, "Si1–H3": 1.5, "Si1–Si4": 2.35, "Si4–H5": 1.5, "Si4–H6": 1.49, "Si4–Si7": 2.35, "Si7–H8": 1.5, "Si7–H9": 1.49, "Si7–H10": 1.49}, "bader_charge_e": 0.01, "bader_charges_e": {"Si1": 1.26, "Si4": 1.27, "Si7": 1.95}, "work_function_eV": {"the_layer_alone": 4.15, "with_it": 4.31}, "wavenumbers_cm-1": "43 45 71 98 103 107 133 269 368 387 391 451 484 513 610 619 682 713 847 893 908 916 920 2081 2105 2116 2140 2153 2156 2170", "to_the_nearest_spectators_Å": ["Si1–H(l) 2.77", "Si1–H(l) 3.00", "Si4–H(l) 3.03"], "structure_Å": "Si1 0.00 0.00 2.33; H2 -1.15 0.74 2.96; H3 1.24 0.77 2.66; Si4 0.17 -2.13 3.31; H5 1.61 -2.43 3.59; H6 -0.31 -3.11 2.30; Si7 -1.09 -2.28 5.28; H8 -1.11 -3.69 5.80; H9 -2.49 -1.84 5.02; H10 -0.50 -1.39 6.33; Si(s) -0.35 0.01 -0.01; H(l) 0.29 2.76 2.31; H(l) 2.81 -0.80 1.69; H(l) 1.90 -4.23 1.99"}, "run_times": ["a search for a fragment's layers with the learned potential PET-MAD (208 atoms): 12,442 s on 16 vCPUs (AMD EPYC).", "anneals by molecular dynamics, and relaxations with a learned potential, and not DFT (144 atoms): 141 s on one shared H100.", "relaxations with a learned potential, and not DFT, 2 runs (144 to 154 atoms): 1 to 2 s each on one shared H100.", "rev-vdW-DF2 relaxation of a slab in our DFT code, 9 runs (144 to 154 atoms): 273 to 1,014 s each on 16 vCPUs (AMD EPYC, Intel Xeon).", "rev-vdW-DF2 single point on a slab in our DFT code, with a search for lower electronic states, 3 runs (144 to 154 atoms): 88 to 724 s each on 16 vCPUs (AMD EPYC, Intel Xeon).", "a search for a fragment's poses with the learned potential PET-MAD (106 atoms): 234 s on 16 vCPUs (AMD EPYC).", "a search for a fragment's poses among spectators with the learned potential PET-MAD (154 atoms): 1,102 s on 16 vCPUs (Intel Xeon).", "r²SCAN+rVV10 single point on a slab in our DFT code, with a search for lower electronic states, 2 runs (144 to 154 atoms): 264 to 323 s each on 16 vCPUs (AMD EPYC, Intel Xeon).", "optB88-vdW single point on a slab in our DFT code, with a search for lower electronic states, 2 runs (144 to 154 atoms): 86 to 92 s each on 16 vCPUs (AMD EPYC, Intel Xeon).", "RPBE single point on a slab in our DFT code, with a search for lower electronic states, 2 runs (144 to 154 atoms): 64 s each on 16 vCPUs (AMD EPYC, Intel Xeon).", "rev-vdW-DF2 force constants of an adsorbate by finite differences in our DFT code, 2 runs (154 atoms): 864 to 1,411 s each on 16 vCPUs (Intel Xeon)."]}